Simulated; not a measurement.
{"formula": "Ag5AuZn6", "space_group": "Immm", "property": "relaxed structure and formation energy", "method": {"name": "r²SCAN", "program": "dft", "known_error": "On alloys and other crystals with few anions or none in our tests, it missed measured formation enthalpies by 0.05 eV per atom and volumes by 1.5% on average. Its competing phases and elements may have used any of our builds. Put on one zero, their energies agreed within 0.13 meV per atom in nine of ten, but about one magnetic run in fifty ended in another state."}, "notes": ["The values with spin–orbit coupling rest on a further run, with no atom moved. All the others leave it out.", "The hull is built from a list of measured and predicted phases of these elements, in the same method. Most of those were relaxed by a learned potential and then loosely by DFT, which in a few left the potential's cell as it was.", "In our tests the cohesive energies of 22 transition metals missed by 0.4 eV per atom on average, and a compound carries its elements' errors in proportion.", "The states at the Fermi level are averaged over about 0.1 eV.", "A label such as Ag1 counts that element's sites, in the structure's order.", "The formation energy is relative to fcc Ag, fcc Au and hcp Zn."], "values": {"formation_energy_eV_per_atom": -0.072, "energy_above_hull_meV_per_atom": 14, "cohesive_energy_eV_per_atom": 2.29, "band_gap_eV": 0.0, "states_at_fermi_level_per_eV_per_atom": 0.22, "unenhanced_sommerfeld_coefficient_mJ_per_K2_per_mol_of_atoms": 0.52, "density_g_per_cm3": 10.07, "volume_Å3_per_atom": 15.52, "magnetic_order": "none", "formation_energy_with_spin_orbit_eV_per_atom": -0.076, "band_gap_with_spin_orbit_eV": 0.0, "states_at_fermi_level_with_spin_orbit_per_eV_per_atom": 0.22, "dimensions_of_bonding": 3, "is_polar": false, "nearest_neighbours_Å": {"Ag–Zn": 2.69, "Au–Zn": 2.69}, "neighbours": {"Ag1": "8 Zn (4 at 2.72 and 4 at 2.75 Å) and 4 Ag at 3.07 Å", "Ag2": "8 Zn (2 at 2.69, 4 at 2.71 and 2 at 2.76 Å), 2 Ag at 3.05 Å and 2 Au at 3.14 Å", "Ag3": "8 Zn (2 at 2.73, 4 at 2.74 and 2 at 2.75 Å) and 4 Ag (2 at 3.05 and 2 at 3.07 Å)", "Au": "8 Zn (4 at 2.69 and 4 at 2.70 Å) and 4 Ag at 3.14 Å", "Zn1": "2 Au at 2.70 Å, 6 Ag (2 at 2.73, 2 at 2.75 and 2 at 2.76 Å) and 5 Zn (4 at 3.07 and 1 at 3.18 Å)", "Zn2": "7 Ag at 2.69 to 2.75 Å, 1 Au at 2.69 Å and 4 Zn (2 at 3.07 and 2 at 3.12 Å)"}, "lowest_mixture_of_other_formulas": [{"formula": "Ag2Zn", "space_group": "P-62m", "share_of_atoms": 0.531, "formation_energy_eV_per_atom": -0.038, "structure_is_from": "Alexandria"}, {"formula": "AuZn3", "space_group": "Pm-3n", "share_of_atoms": 0.333, "formation_energy_eV_per_atom": -0.18, "structure_is_from": "the Materials Project"}, {"formula": "Ag6Zn7", "space_group": "R-3m", "share_of_atoms": 0.135, "formation_energy_eV_per_atom": -0.052, "structure_is_from": "Alexandria"}], "energy_above_that_mixture_meV_per_atom": 14}, "structure": {"cell": {"a": 4.366, "b": 6.515, "c": 13.092}, "sites": [["Ag", "2a", 0, 0, 0], ["Ag", "4i", 0, 0, 0.3275], ["Ag", "4j", 0.5, 0, 0.1648], ["Au", "2d", 0.5, 0, 0.5], ["Zn", "4h", 0, 0.2437, 0.5], ["Zn", "8l", 0, 0.2533, 0.165]], "relaxed_in": "r²SCAN", "before_relaxation": {"source": "a calculated one from the Alexandria database", "space_group": "C2/m", "cell": {"a": 13.475, "b": 7, "c": 4.32, "beta": 107.72}, "sites": [["Ag", "2a", 0, 0, 0], ["Ag", "4i", 0.1637, 0, 0.6639], ["Ag", "4i", 0.3276, 0, 0.3271], ["Au", "2b", 0, 0.5, 0], ["Zn", "4h", 0, 0.257, 0.5], ["Zn", "8j", 0.1655, 0.2535, 0.1659]]}}, "notes_on_the_results": {"notes": ["DFT reaches this structure both by itself and after a learned potential has taken the relaxation's first steps. No distortion of lower symmetry was looked for, except any that an order of spins or orbitals brings, so the crystal may be unstable against one.", "The crystal's relaxation began in space group C2/m with 12 atoms in the primitive cell, and ended within 0.03 Å of the higher symmetry of space group Immm.", "Another structure of this formula, one from Alexandria in space group C2/m, lies 2 meV per atom above the crystal, which counts as a tie, and has nearly the same volume.", "No lower state came from starting with parallel spins."]}, "run_times": {"relaxation_and_ground_state": ["The learned potential PET-MAD, first guess at the structure, which DFT may not use (12 atoms): 14 s on 4 vCPUs (AMD EPYC).", "r²SCAN single point, 3 runs (12 atoms): from 12 s to 17 s (both of those: 48 k-points, spin-polarised) on 4 vCPUs (AMD EPYC), summing to 44 s.", "r²SCAN single point, 2 runs (12 atoms, 200 k-points, spin-polarised, light settings): 10 to 11 s each on 16 vCPUs (AMD EPYC).", "r²SCAN relaxation, 4 runs (12 atoms): from 7 s (75 k-points, 2 steps) to 48 s (480 k-points, 11 steps) on 16 vCPUs (AMD EPYC), summing to 87 s.", "r²SCAN single point with band energies (12 atoms, 243 k-points, bands at 317 k-points): 18 s on 16 vCPUs (AMD EPYC).", "r²SCAN single point with density of states (12 atoms, 135 k-points, 1,080-point k-mesh for the density of states): 18 s on 16 vCPUs (AMD EPYC).", "r²SCAN+SOC single point with density of states (12 atoms, 135 k-points, 1,080-point k-mesh for the density of states): 62 s on 16 vCPUs (AMD EPYC).", "Together these used 59 vCPU-minutes."]}}